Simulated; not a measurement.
{"formula": "Ba2Pd2Al", "space_group": "Fdd2", "property": "electric field gradients and quadrupole couplings", "method": {"name": "r²SCAN", "program": "our DFT code", "known_error": "In our tests on 74 crystals, 83 quadrupole couplings of various elements lay typically 10% from the measured ones, and within 25% four times in five, though small ones can be far off."}, "notes": ["The gradients are for atoms at rest. Vzz is the tensor's principal value of largest size. A coupling is the size of eQVzz/h, for the isotope's tabulated quadrupole moment Q (Stone, IAEA, INDC(NDS)-0833, 2021).", "The gradient at Pd is what is left of large parts that cancel. In our repeats of gradients over 0.3 × 10²¹ V/m² that passed our other checks, our DFT code's and VASP's sizes differed by over a quarter at 3 of 36 sites of Pd and 12 of 55 of Pt."], "caution": "Some of these results are doubtful; see the notes after them.", "structure": {"cell": {"a": 11.023, "b": 15.727, "c": 6.306}, "sites": [["Ba", "16b", 0.0796, 0.1995, 0], ["Pd", "16b", 0.0925, 0.13, 0.4899], ["Al", "8a", 0, 0, 0.2872]], "relaxed_in": "r²SCAN", "starting_structure": "a calculated one, made by putting other elements into a structure from the Materials Project or the Crystallography Open Database and relaxing it with the learned potential PET-OMat"}, "values": {"sites": {"Ba": {"Vzz_1e21_V_per_m2": -13.5, "asymmetry": 0.65, "isotope": "137Ba", "quadrupole_coupling_size_MHz": 77.1, "highest_NQR_line_MHz": 41.2}, "Pd": {"Vzz_1e21_V_per_m2": -9.84, "asymmetry": 0.76, "isotope": "105Pd", "quadrupole_coupling_size_MHz": 157, "highest_NQR_line_MHz": 43.2}, "Al": {"Vzz_1e21_V_per_m2": -1.6, "asymmetry": 0.84, "Vzz_axis": "towards a neighbouring Pd", "isotope": "27Al", "quadrupole_coupling_size_MHz": 5.68, "highest_NQR_line_MHz": 1.54}}}, "ground_state": {"method": "r²SCAN", "program": "our DFT code", "energy_above_hull_meV_per_atom": 32, "magnetic_order": "none"}, "notes_on_the_results": {"notes": ["By Löwdin's projections, Al's p orbital along the axis of Vzz holds 0.79 electrons, and the two across it 0.73 each on average. These counts move charge from anions to cations, so they compare only between sites with like neighbours, and to about 0.03 electron. In our tests an imbalance of under 0.2 electron followed the gradient poorly.", "At Ba and Pd, a coarser mesh of k-points may change the gradient by up to a quarter, or by 0.04 × 10²¹ V/m² where it is small.", "Where the asymmetry is near 1, Vzz's sign and axis say little.", "The remaining notes are on the crystal's structure and ground state.", "Another structure of this formula, one from Alexandria in space group R-3m, lies 21 meV per atom below the crystal."]}, "run_times": {"this_property": ["Our DFT code, r²SCAN single point with electric field gradients, 2 runs (10 atoms): 24 s (640 k-points) and 35 s (1,620 k-points) on 16 vCPUs (AMD EPYC).", "Our DFT code, r²SCAN single point (10 atoms, 375 k-points): 39 s on 4 vCPUs (AMD EPYC).", "Together these used 18 vCPU-minutes."]}}